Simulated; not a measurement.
{"formula": "Sc8Cu2Ag", "space_group": "C2/m", "property": "magnetic ground state among collinear orders", "method": {"name": "r²SCAN", "program": "dft", "known_error": "On metals with no moment on V to Ni or in an f shell in our tests, it told rightly whether a magnet has a net moment or is an antiferromagnet in 4 of 7, gave moments to 7 of 18 that have no magnetic order, and made weak magnets' moments several times too large. Its competing phases and elements may have used any of our builds. Put on one zero, their energies agreed within 0.13 meV per atom in nine of ten, but about one magnetic run in fifty ended in another state."}, "notes": ["The moments are spins alone, and a site's is that within a sphere whose radius is about 0.4 of its atom's shortest bond.", "A label such as Sc1 counts that element's sites, in the structure's order."], "caution": "Some of these results are doubtful; see the notes after them.", "structure": {"cell": {"a": 17.602, "b": 3.297, "c": 8.253, "beta": 102.67}, "sites": [["Sc", "4i", 0.1202, 0, 0.4795], ["Sc", "4i", 0.1941, 0, 0.8548], ["Sc", "4i", 0.3686, 0, 0.8488], ["Sc", "4i", 0.4667, 0, 0.2749], ["Cu", "4i", 0.2549, 0, 0.3745], ["Ag", "2a", 0, 0, 0]], "relaxed_in": "r²SCAN", "starting_structure": "a calculated one from the Alexandria database"}, "values": {"magnetic_order": "antiferromagnetic", "kind_of_order_is_decided_in_this_method": false, "net_moment_μB_per_formula_unit": 0.0, "site_moments_μB": {"Sc1": [0.14, -0.14], "Sc2": [0.13, -0.13], "Sc4": [0.25, -0.25]}, "list_of_orders": [{"order": "the ground state's order (spins opposed in none of the Sc1–Sc4 pairs at 3.26 Å, all at 3.29 Å, all of the Sc4–Sc4 pairs at 3.64 Å, all of the Sc1–Sc1 pairs at 4.78 Å and all of the Sc4–Sc4 pairs at 4.93 Å)", "energy_meV_per_magnetic_atom": -1.0}, {"order": "spins opposed in none of the Sc1–Sc4 pairs at 3.26 Å, none at 3.29 Å, none of the Sc4–Sc4 pairs at 3.64 Å, all of the Sc1–Sc1 pairs at 4.78 Å and none of the Sc4–Sc4 pairs at 4.93 Å", "energy_meV_per_magnetic_atom": -0.2}, {"order": "parallel spins", "energy_meV_per_magnetic_atom": 0}]}, "ground_state": {"method": "r²SCAN", "program": "dft", "energy_above_hull_meV_per_atom": 96}, "notes_on_the_results": {"notes": ["By their coarse meshes of k-points, the list's energies can be several meV off.", "The magnetic order is undecided, since the lowest states are too close to rank with confidence. One of them has a net moment of 1.2 μB per formula unit, and the values are for another. Spins are parallel out to 3.09 Å, and opposed in all of the Sc2–Sc2 pairs at 3.20 Å and in none of the Sc1–Sc4 pairs at 3.24 Å. The spins form (100) layers 1.1 to 1.9 Å apart, three up and three down. DFT often gives a metal weak moments that the real one lacks, so this one's may not be real.", "This is the lowest state found from 15 collinear starts. The list's distances and energies, per magnetic atom, are from rougher runs with fewer k-points, on the structure relaxed from parallel spins. With the two compared states relaxed and with the full k-points, this state lies 1.3 meV per magnetic atom below parallel spins. The list leaves out further states, from +2.0 up. The atoms that count as magnetic here are 3/4 of the Sc."]}}